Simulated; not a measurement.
{"material": "Mo(110) on Sc₂Si₂O₇(110) (thortveitite structure)", "family": "metal films on oxides and halides", "design": {"metal": "Mo(110)", "substrate": "Sc2Si2O7(110)"}, "interface": "Mo(110) on Sc₂Si₂O₇(110) (thortveitite structure)", "metal_structure": "bcc", "model": "A clean film on a clean face, at 0 K. It is strained to a common cell with at least six of its atoms to a layer, and never to a smaller one or a multiple of that, even where the two lattices match, so it usually meets the face at many different sites. The work of adhesion is the work to part them, or twice the metal's surface energy if that is less. The contact angle follows from it by the Young–Dupré equation.", "method": "r²SCAN+rVV10 with PAW at 450 eV, in the DFT code. The learned potential PET-MAD searched for the face's reconstruction and the film's placing, and DFT relaxed the lowest that it found, with the ceramic's lower half held and the film's outer layers rigid. There is no dipole correction. Each material's crystal and surface energy, and an insulator's band edges, were calculated once beforehand, and aren't among this design's timed runs.", "check_against_measurements": {"summary": "The work of adhesion was compared with published wetting, mostly read at second hand (Harding 1970, Ogino 1973, Li 1992, Gladkikh 2015, and others). Nearly all is of liquid drops, whose works were divided by 0.78, the median ratio of the liquids' measured tensions to the calculated surface energies. On 46 pairs, changes were 0.73 J/m² off, against 0.84 for predicting none, but changes of substrate alone were no better than predicting none, and Fe, Co and Ni on silica came out about 1 J/m² too low. So the least change is supported only for a change of metal. A single contact angle, fitted to all pairs, does better, at 0.60. Pairs that reacted in the laboratory were left out, though some are allowed here, such as Ti on MgO. The angle was not scored, and the height and the barrier are unchecked. Three pairs that were found later, on Y₂O₃ and BaTiO₃, were missed by 0.4 to 0.6 J/m², and leave those figures nearly as they are. Only 16 of the listed crystals were compared, so the rest are unchecked, as are films of Sb, Bi and compounds.", "properties": {"work of adhesion": {"bar": "missed, with an error in a change of 0.73 J/m² where at most 0.45 was allowed, and 73% of signs right where 80% were needed", "least_change_taken_as_resolved": "0.8 J/m²"}}, "failed": {"a work of adhesion's change between two substrates": "an error in a change of 0.68 J/m², against a bar of 0.45 and 0.60 for predicting no change"}}, "work_of_adhesion_J_per_m2": 1.43, "work_to_part_J_per_m2": 1.43, "work_to_part_before_sides_relax_J_per_m2": 1.87, "work_to_part_by_PET_MAD_J_per_m2": 1.05, "given_back_as_sides_relax_J_per_m2": {"film": 0.14, "ceramic": 0.3}, "contact_angle_degrees": 125, "metal_surface_energy_J_per_m2": 3.37, "ceramic_surface_energy_mean_of_both_faces_J_per_m2": 1.24, "first_layer_above_highest_ceramic_atom_angstrom": 1.88, "first_layer_to_nearest_ceramic_atom": {"Mo–O": {"least_angstrom": 2.19, "mean_angstrom": 2.37, "film_atoms": 7, "film_atoms_near_the_least": 6, "near_means_within_angstrom": 0.35}, "Mo–Sc": {"least_angstrom": 2.79, "mean_angstrom": 3.18, "film_atoms": 7, "film_atoms_near_the_least": 2, "near_means_within_angstrom": 0.35}, "Mo–Si": {"least_angstrom": 3.14, "mean_angstrom": 3.48, "film_atoms": 7, "film_atoms_near_the_least": 4, "near_means_within_angstrom": 0.35}}, "in_the_top_angstrom_of_a_cell_of_the_bare_face": "2 O, 1 Sc and 1 Si", "area_angstrom2": 49.5, "film_principal_strains": [0.0303, -0.0176], "angle_as_laid_between_film_shortest_in_plane_bond_and_face_shortest_repeat_degrees": 16.4, "k_mesh": [5, 3, 1], "electron_barrier_with_HSE06_edges_eV": 1.55, "ceramic_HSE06_gap_on_its_mesh_eV": 6.42, "barrier_range_over_the_middle_atoms_eV": 0.37, "barrier_definition": "The bulk's HSE06 conduction edge, lined up on the electrostatic potential at the slab's middle atoms, less the slab's r²SCAN+rVV10 Fermi level. The range is the span of those atoms' line-ups. That span is between single sites of a thin, relaxed slab, and isn't the mean's error. In 173 test designs the innermost atoms alone moved the mean by at most about 0.25 eV.", "bulk_HSE06_and_r2SCAN_edges_seconds_on_16_CPUs": 15, "crystals": ["Sc₂Si₂O₇ is indexed in C2/m, with a = 6.503 Å, b = 8.477 Å, c = 4.677 Å, β = 102.8°, as DFT relaxed it. It started from the Crystallography Open Database's entry 1528085, which PET-MAD relaxed first."], "structure_relaxed_by_PET_MAD": {"cell_angstrom": [[-0.718, 5.293, 0.0], [-9.353, 0.0, 0.0], [0.0, 0.0, 28.863]], "elements": ["O", "O", "O", "O", "Sc", "Sc", "Si", "Si", "O", "O", "O", "O", "O", "O", "Si", "Si", "Sc", "Sc", "O", "O", "O", "O", "O", "O", "O", "O", "Sc", "Sc", "Si", "Si", "O", "O", "O", "O", "O", "O", "Si", "Si", "Sc", "Sc", "O", "O", "O", "O", "Mo", "Mo", "Mo", "Mo", "Mo", "Mo", "Mo", "Mo", "Mo", "Mo", "Mo", "Mo", "Mo", "Mo", "Mo", "Mo", "Mo", "Mo", "Mo", "Mo", "Mo", "Mo", "Mo", "Mo", "Mo", "Mo", "Mo", "Mo"], "positions_angstrom": [[-2.895, 2.841, 5.71], [-7.572, 2.841, 5.71], [-9.265, 0.569, 5.5], [-4.588, 0.569, 5.5], [-2.041, 4.608, 6.15], [-6.718, 4.608, 6.15], [-3.671, 1.584, 6.372], [-8.347, 1.584, 6.372], [-2.584, 0.571, 7.137], [-7.261, 0.571, 7.137], [-4.604, 2.179, 7.575], [-9.28, 2.179, 7.575], [-1.436, 4.307, 8.031], [-6.113, 4.307, 8.031], [-0.545, 3.122, 8.72], [-5.221, 3.122, 8.72], [-2.15, 0.227, 9.165], [-6.827, 0.227, 9.165], [-4.024, 3.803, 9.593], [-8.7, 3.803, 9.593], [-1.494, 2.132, 9.595], [-6.17, 2.132, 9.595], [-3.544, 0.97, 10.628], [-8.215, 0.971, 10.619], [-1.798, 4.684, 10.803], [-6.431, 4.653, 10.8], [-2.882, 2.875, 11.073], [-7.567, 2.902, 11.062], [-5.148, 5.278, 11.58], [-9.84, 5.28, 11.544], [-4.231, 4.13, 12.316], [-9.015, 4.053, 12.216], [-0.192, 0.953, 12.785], [-5.018, 0.991, 12.719], [-2.398, 2.282, 13.11], [-7.023, 2.7, 13.07], [-1.241, 1.431, 13.914], [-6.024, 1.646, 13.791], [-3.505, 3.641, 14.22], [-8.352, 3.932, 14.164], [-5.122, 2.524, 14.842], [-0.496, 2.543, 14.877], [-1.675, 0.053, 14.718], [-6.841, 0.455, 14.505], [-5.023, 6.977, 16.71], [-3.443, 4.818, 16.784], [-2.551, 7.702, 16.796], [-7.726, 5.905, 16.674], [-6.057, 3.727, 16.7], [-10.22, 5.301, 16.809], [-9.303, 8.194, 16.756], [-4.638, 8.387, 18.891], [-2.995, 6.125, 18.922], [-1.345, 3.835, 18.891], [-7.183, 7.596, 18.855], [-5.573, 5.345, 18.858], [-9.752, 6.827, 18.907], [-8.112, 4.56, 18.89], [-5.09, 6.854, 21.14], [-3.446, 4.585, 21.14], [-2.52, 7.61, 21.14], [-7.66, 6.097, 21.14], [-6.016, 3.829, 21.14], [-10.229, 5.341, 21.14], [-9.304, 8.366, 21.14], [-4.627, 8.366, 23.363], [-2.983, 6.097, 23.363], [-1.339, 3.829, 23.363], [-7.197, 7.61, 23.363], [-5.553, 5.341, 23.363], [-9.766, 6.854, 23.363], [-8.122, 4.585, 23.363]]}, "structure_relaxed_by_DFT": {"cell_angstrom": [[-0.718, 5.293, 0.0], [-9.353, 0.0, 0.0], [0.0, 0.0, 28.863]], "elements": ["O", "O", "O", "O", "Sc", "Sc", "Si", "Si", "O", "O", "O", "O", "O", "O", "Si", "Si", "Sc", "Sc", "O", "O", "O", "O", "O", "O", "O", "O", "Sc", "Sc", "Si", "Si", "O", "O", "O", "O", "O", "O", "Si", "Si", "Sc", "Sc", "O", "O", "O", "O", "Mo", "Mo", "Mo", "Mo", "Mo", "Mo", "Mo", "Mo", "Mo", "Mo", "Mo", "Mo", "Mo", "Mo", "Mo", "Mo", "Mo", "Mo", "Mo", "Mo", "Mo", "Mo", "Mo", "Mo", "Mo", "Mo", "Mo", "Mo"], "positions_angstrom": [[-2.895, 2.841, 5.71], [-7.572, 2.841, 5.71], [-9.265, 0.569, 5.5], [-4.588, 0.569, 5.5], [-2.041, 4.608, 6.15], [-6.718, 4.608, 6.15], [-3.671, 1.584, 6.372], [-8.347, 1.584, 6.372], [-2.584, 0.571, 7.137], [-7.261, 0.571, 7.137], [-4.604, 2.179, 7.575], [-9.28, 2.179, 7.575], [-1.436, 4.307, 8.031], [-6.113, 4.307, 8.031], [-0.545, 3.122, 8.72], [-5.221, 3.122, 8.72], [-2.15, 0.227, 9.165], [-6.827, 0.227, 9.165], [-4.024, 3.803, 9.593], [-8.7, 3.803, 9.593], [-1.494, 2.132, 9.595], [-6.17, 2.132, 9.595], [-3.549, 0.972, 10.592], [-8.219, 0.975, 10.557], [-1.8, 4.688, 10.785], [-6.434, 4.65, 10.765], [-2.893, 2.88, 11.095], [-7.579, 2.907, 11.077], [-5.161, 5.29, 11.556], [-9.84, 5.307, 11.514], [-4.246, 4.149, 12.294], [-9.011, 4.096, 12.203], [-0.173, 1.058, 12.694], [-5.049, 1.036, 12.652], [-2.413, 2.296, 13.082], [-7.037, 2.73, 13.06], [-1.235, 1.45, 13.853], [-6.041, 1.662, 13.755], [-3.517, 3.674, 14.219], [-8.386, 3.939, 14.175], [-5.123, 2.506, 14.812], [-0.517, 2.54, 14.849], [-1.594, 0.045, 14.616], [-6.855, 0.472, 14.47], [-5.029, 6.939, 16.662], [-3.451, 4.805, 16.766], [-2.581, 7.698, 16.78], [-7.716, 5.938, 16.647], [-6.056, 3.725, 16.651], [-10.207, 5.3, 16.814], [-9.29, 8.185, 16.752], [-4.647, 8.372, 18.874], [-3.005, 6.114, 18.91], [-1.344, 3.824, 18.886], [-7.189, 7.591, 18.844], [-5.57, 5.339, 18.853], [-9.758, 6.82, 18.899], [-8.108, 4.552, 18.88], [-5.093, 6.845, 21.099], [-3.449, 4.576, 21.099], [-2.524, 7.601, 21.099], [-7.663, 6.088, 21.099], [-6.019, 3.82, 21.099], [-10.233, 5.332, 21.099], [-9.307, 8.357, 21.099], [-4.63, 8.357, 23.322], [-2.986, 6.088, 23.322], [-1.342, 3.82, 23.322], [-7.2, 7.601, 23.322], [-5.556, 5.332, 23.322], [-9.77, 6.845, 23.322], [-8.126, 4.576, 23.322]]}, "run_times": ["search of a film's placings with PET-MAD (72 atoms): 57 s on 16 vCPUs (AMD EPYC).", "r²SCAN+rVV10 relaxation of a slab, 5 runs (28 to 72 atoms): 47 to 303 s each on 16 vCPUs (AMD EPYC, Intel Xeon).", "r²SCAN+rVV10 levels of a slab (72 atoms): 73 s on 16 vCPUs (Intel Xeon)."]}